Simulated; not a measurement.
{"formula": "Ba4GeP4", "space_group": "P-43n", "property": "lattice thermal conductivity", "of": {"temperature_K": 300}, "method": {"name": "the phonons' Boltzmann equation with three-phonon, four-phonon and isotope scattering, and wave-like tunnelling between branches, on forces from r²SCAN+rVV10", "program": "The DFT code, phono3py 4.13 and FourPhonon 1.3, with our own scripts for the force constants", "known_error": "In our test of r²SCAN near 300 K on 44 crystals that are bonded in three dimensions, it lay typically 13% above single crystals' measured values and 50% above polycrystals', and one in ten was off by a factor of 2."}, "notes": ["The crystal is taken as perfectly ordered, and any mixing of its elements on one kind of site, as in a solid solution, would usually lower the conductivity, and greatly if their masses differ widely.", "The conductivity is a mean over directions, for the perfect lattice as it is at 0 K, whether or not that survives to this temperature.", "The force constants were fitted to the forces in 20 randomly displaced supercells, with Born charges found by perturbation theory with r²SCAN.", "The strongest bonds set the cubic forces' share, which says little of a loosely held atom.", "The carriers' medians are weighted by the heat that each mode carries, and that of the free path needn't be the product of the other two. These medians follow whichever modes still carry the heat, so more scattering can raise them.", "Branches are counted from the lowest at each wavevector.", "The phonons' mesh has 125 wavevectors, and a listed mode's share of the heat is that of all its equivalent wavevectors together. The modes nearest Γ also stand for the longer waves that the mesh misses, so their shares, and those of the lowest frequencies, depend on the mesh.", "Tunnelling between branches is in the conductivity, and is left out of the shares of the heat and of the medians.", "An element's sites are numbered in the order in which the structure lists them.", "Wavevectors q are in the reciprocal axes of the conventional cell.", "The remaining notes are on the crystal's structure and ground state.", "The gap in r²SCAN+rVV10 is typically 20 to 30% too narrow, by our tests."], "values": {"conductivity_W_per_m_K": 2.4, "isotopically_pure_conductivity_W_per_m_K": 2.4, "conductivity_in_100_nm_grains_W_per_m_K": 1.3, "frequency_below_which_heat_is_carried_in_100_nm_grains_cm-1": {"50%": 33, "90%": 57}, "percent_of_heat_by_the_lowest_three_branches_in_100_nm_grains": 62, "lattice_thermal_diffusivity_mm2_per_s": 1.9, "isochoric_heat_capacity_MJ_per_m3_K": 1.26, "heat_carriers": {"median_free_path_nm": 110, "median_speed_km_per_s": 2.1, "median_lifetime_ps": 48, "percent_of_heat_capacity_that_carries_half_the_heat": 0.38}, "frequency_below_which_heat_is_carried_cm-1": {"50%": 28, "90%": 46}, "percent_of_heat_by_frequency_cm-1": {"0 to 20": 21, "20 to 30": 41, "30 to 40": 20, "40 to 50": 10, "50 to 60": 3, "over 60": 4}, "percent_of_heat_by_branch": {"1": 27, "2": 21, "3": 30, "4": 6, "5": 3, "6": 3, "7 to 216": 11}, "modes_that_carry_the_most_heat": [{"branch": 3, "at": "q = (1/5, 1/5, 0)", "equivalent_wavevectors": 12, "frequency_cm-1": 29, "speed_km_per_s": 3.9, "lifetime_ps": 52, "percent_of_heat": 10.5}, {"branch": 3, "at": "q = (1/5, 0, 0)", "equivalent_wavevectors": 6, "frequency_cm-1": 22, "speed_km_per_s": 4.3, "lifetime_ps": 57, "percent_of_heat": 8.1}, {"branch": 3, "at": "q = (1/5, 1/5, 1/5)", "equivalent_wavevectors": 8, "frequency_cm-1": 34, "speed_km_per_s": 3.7, "lifetime_ps": 54, "percent_of_heat": 5.9}, {"branch": 2, "at": "q = (1/5, 0, 0)", "equivalent_wavevectors": 6, "frequency_cm-1": 10, "speed_km_per_s": 2.0, "lifetime_ps": 180, "percent_of_heat": 5.8}, {"branch": 1, "at": "q = (1/5, 0, 0)", "equivalent_wavevectors": 6, "frequency_cm-1": 10, "speed_km_per_s": 2.0, "lifetime_ps": 180, "percent_of_heat": 5.8}, {"branch": 1, "at": "q = (1/5, 1/5, 0)", "equivalent_wavevectors": 12, "frequency_cm-1": 15, "speed_km_per_s": 2.0, "lifetime_ps": 100, "percent_of_heat": 5.7}, {"branch": 1, "at": "q = (2/5, 1/5, 0)", "equivalent_wavevectors": 24, "frequency_cm-1": 23, "speed_km_per_s": 1.9, "lifetime_ps": 63, "percent_of_heat": 4.9}, {"branch": 2, "at": "q = (1/5, 1/5, 0)", "equivalent_wavevectors": 12, "frequency_cm-1": 19, "speed_km_per_s": 2.6, "lifetime_ps": 46, "percent_of_heat": 4.0}], "heat_capacity_weighted_anharmonic_linewidth_percent_of_frequency": 2.5, "cubic_forces_at_classical_thermal_displacements_percent_of_harmonic": 20, "four_phonon_percent_of_heat_carrying_phonons_scattering": 4, "tunnelling_percent_of_conductivity": 13}, "structure": {"cell": {"a": 13.096}, "sites": [["Ba", "8e", 0.1451, 0.1451, 0.1451], ["Ba", "24i", 0.0949, 0.3549, 0.8675], ["Ge", "2a", 0, 0, 0], ["Ge", "6c", 0.25, 0.5, 0], ["P", "8e", 0.3956, 0.3956, 0.3956], ["P", "24i", 0.1035, 0.3489, 0.6119]], "relaxed_in": "r²SCAN+rVV10", "starting_structure": "a calculated one from the Materials Project"}, "ground_state": {"method": "r²SCAN+rVV10", "program": "dft", "energy_above_hull_meV_per_atom": 0, "magnetic_order": "none"}, "notes_on_the_results": {"notes": ["The conductivity would be 4% higher without four-phonon scattering, and unchanged in the relaxation-time approximation.", "Our own correction for the longest sound waves, which phono3py's mesh samples poorly, gives 16% of the conductivity.", "The grains' walls are taken to scatter every phonon. The conductivity in grains includes 0.30 W/(m K) of tunnelling, which was calculated again with the walls' scattering added to the modes' widths.", "Tunnelling isn't calculated again for the mean values without four-phonon scattering and with one isotope of each element, but is held at 0.31 W/(m K).", "By the fitted force constants, the lowest optical mode at Γ is 40 cm⁻¹, with 74% of its kinetic energy on Ba (70% on Ba2) and 16% on P (15% on P2); and the lowest mode of the waves that double the cell, at X, is 25 cm⁻¹, moving the atoms mostly across the wavevector, with 75% of its kinetic energy on Ba (56% on Ba2 and 19% on Ba1) and 16% on P (12% on P2). Under 40 cm⁻¹ the fit can be off by tens of cm⁻¹, and can hide a weak instability. A mode can be low because its atoms are heavy, so these shares needn't show which atom is held most loosely.", "A separate calculation of its harmonic spectrum, by frozen waves, found no imaginary mode at its own wavevectors."]}, "run_times": {"this_property": ["Drawing of randomly displaced supercells: 7 s on 4 vCPUs (AMD EPYC).", "r²SCAN+rVV10 single point, 24 runs: from 36 s (216 atoms, 1 k-point) to 5.8 min (360 atoms, 2 k-points) on 16 vCPUs, summing to 44 min.", "r²SCAN DFPT permittivity and Born charges with their ground state (72 atoms, 3×3×3 k-mesh, further k-points of its own for the field's response): 2.0 min on 16 vCPUs (AMD EPYC).", "phono3py and FourPhonon, phonon Boltzmann transport with three-phonon scattering and randomly sampled four-phonon processes, after a fit of force constants to given forces (72 atoms, 125 three-phonon q-points): 12 min on 16 vCPUs (AMD EPYC).", "Together these used 15 vCPU-hours."]}}